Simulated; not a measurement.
{"title": "A matched pair for the selective deposition of Ru: Ru(tmm)(CO)₃, with HCOOH as the inhibitor, on TiN(100) and on SiO₂", "precursor": "Ru(tmm)(CO)₃ [tricarbonyl(trimethylenemethane)ruthenium]", "inhibitor": "HCOOH [formic acid]", "co-reactant": "H₂ [hydrogen]", "series": ["Selective deposition: each precursor, after HCOOH [formic acid], on two surfaces. The first is bare TiN(100), and the second is amorphous SiO₂ with 4.1 OH per nm²", "Selective deposition: Ru(tmm)(CO)₃ [tricarbonyl(trimethylenemethane)ruthenium], after each inhibitor, on two surfaces. The first is bare TiN(100), and the second is amorphous SiO₂ with 4.1 OH per nm²"], "method": "Plane-wave PAW DFT, on periodic slabs. Learned potentials quenched any glass and proposed the poses and paths, and r²SCAN+rVV10 refined the lowest, so it gives the structures, bond lengths and charges. The other functionals' energies are single points on those structures, with hybrids only where the slab has a gap. A lower pose or path may exist, and only a few sorts of first reaction were searched. On a layer those were up to three sorts at what is left of the surface, and one attack on the inhibitor.", "known_errors": "Such calculations failed our test of whether they predict a measured selectivity. A kinetic rule, which we fixed beforehand, turned their energies into a call of growth on one surface, on the other, or with no selectivity. It was right for 22 of 50 published cases (44%), where always saying “no selectivity” is right for 25. Of the 25 selective cases it got 6 and had 3 backwards, and it called 9 of the other 25 selective. Where all the functionals agreed it was right for 19 of 38. On 24 further cases it got 11, as does that same guess. This tests the slabs, the energies and that rule together, and says nothing of any one energy's accuracy. The simpler comparisons of rates that are given here weren't tested themselves, and neither they nor the methods' agreement should be read as a forecast of whether or where a film grows. Each surface is one small, ideal patch, which is taken to stay as it is. A rate is that of the most reactive site that was found, however scarce, so a face with few such sites can seem as reactive as one with many. Steps, grain boundaries, dirt, later reactions, the precursor's decomposition in the gas and the growth of nuclei are left out, so a ratio of first steps' rates isn't a film's selectivity. This method's transition states missed our check against measurements: r²SCAN+rVV10 put 18 of 19, mostly of small molecules on silicon and metals, lower against the gas than experiments do, and was off by 0.38 eV on average (76% of their mean size, or 3.7 decades in a rate at 250 °C), and rev-vdW-DF2 by 0.30 eV (59%). A second check judged r²SCAN+rVV10's mean errors by pass marks that we fixed beforehand. Its measurements are mostly of small molecules, and its desorptions mostly of weakly bound ones, near 200 K. The 55 free-energy barriers to desorption from metals were 22% off, mostly too high, which passes, but is no better than guessing one value for all (rev-vdW-DF2 was 30% off, mostly too low, and misses). Without Au and Ag r²SCAN+rVV10's error is 32%, which would miss. The 31 on bare oxides and graphite were 18% off, which passes (rev-vdW-DF2 was 29% off, and misses). The 20 prefactors of desorption were 1.5 decades off, mostly too high, which only just passes, but is no better than guessing one value for all. The 16 free-energy barriers to a first reaction on metals were 26% off, mostly too low, which misses (rev-vdW-DF2 was 26% off, mostly too low, and misses). The 14 free-energy barriers to a layer's decomposition on metals were 51% off, mostly too high, which misses, and is no better than guessing one value for all (rev-vdW-DF2 was 50% off, and misses). The worst was four times too high, in a perfect layer that left its fragments no free site, and 3 more layers gave no value. The 10 chances that a precursor reacts at a collision were 4.2 decades off, too high in 8, which misses, and is no better than guessing one value for all (rev-vdW-DF2 was 4.0 decades off, too high in 8, and misses). About half of those references are our estimates from the dose that saturates a face, whereas the calculation is for its best site. The 12 chances that H₂ or CH₄ reacts at a collision with a metal were 1.6 decades off, too high in 12, which passes (rev-vdW-DF2 was 1.0 decades off, too high in 10, and passes). The 43 full layers' densities were 27% off, which misses. On metals the outcome was right for 42 of 43 molecules that react on heating, and 18 of 27 that leave whole, which misses. Another 5 of its slowest cases hadn't ended. No rate was checked for a precursor of Mo, Ru or Hf, on a native oxide, or for any precursor on a layer. The SiO₂ slab isn't in its lowest form. The values here count from the slab as it was prepared, unless they say otherwise.", "definitions": "Energies are electronic ones, in eV, with no zero-point term. A binding energy, a top and a reaction energy count from the surface and the molecule apart, and are negative where they lie lower. A reaction's top is its highest saddle, or what stands in for one, and its products may lie higher still. Its barrier is that top above the whole molecule's bound state, as it's given. No barrier was searched between that state and the gas or a path's start, so the desorption barrier is taken as the binding's size. A reaction's values are those of the site where its path was followed, and its product may lie lower at another. A table of the fastest reaction's rates takes each method's own fastest at each temperature. But on a layer each reaction's way in from the gas was followed too, and gives the top where it's the harder step. A layer's loss counts from the intact layer, with any co-reactant apart. It's that of one of the better-held molecules, so a weaker one may go sooner, and the last ones later. A method that has no value for it is given r²SCAN+rVV10's in the fates. Those and the uptakes are a freshly dosed layer's, before any co-reactant. A star marks what is bound to the surface, and ·H a molecule or ligand that has taken up a hydrogen.", "rates": {"about": "Rates are by transition-state theory, from each named method's energies on r²SCAN+rVV10's structures, with a value for each temperature. The spread is the range of the methods' logarithms. rev-vdW-DF2 and optB88-vdW are close kin, so their agreement shows little. Gases are ideal, with their translation, rigid rotation, symmetry number and spin. Calculated vibrations are r²SCAN+rVV10's harmonic ones, of the whole molecule and of the surface's light atoms that it engages. A small imaginary one counts as real, and any under 50 cm⁻¹ is raised to that. Vibrations from the clean face are r²SCAN+rVV10's harmonic ones for the same sort of state without the inhibitor, so they leave out any entropy that crowding takes. Estimated vibrations come from a rule of ours, which turns a gas's rigid motions into soft vibrations and is fitted to calculated ones, so their prefactors are only typical ones. On 919 calculated states, most of them outside that fit, it misses the free energy's thermal part by 12% on average (about 13-fold in a rate at 280 °C), and by far more with bulky ligands, so it's shifted to match a like calculated state where there is one. For a bulky precursor that is bonded or reacting on an insulator's layer, that shift instead comes from fits of ours to how tightly its structure is held, made on about 4,000 calculated states. With each face left out in turn, they miss those states' thermal part by 5% on average (about threefold in a rate at 250 °C). They're less sure in the most crowded states, and at a top that is no saddle. On a conductor's layer the same fits are used, and are less sure, since they were made on insulators. They're corrected there by half of their mean miss on the clean face, for that precursor or else for others. Every site is taken to cover 0.2 nm², to match the calculated one, to ignore its neighbours and to trap each molecule that strikes it while it's empty. Desorption follows from that by detailed balance. “At once” marks a constant over kT/h, about 10¹³ s⁻¹, where this theory fails and no spread is given. A reaction's rate is how fast an unreacted site is converted for good, if that were its only reaction. A product can fall back until its by-product leaves, or until a further step uses it up, which is assumed to take a second. Only the time that a site spends unreacted is counted, so a rate can exceed that step's. A layer's group that leaves as a molecule counts as lost only once it's in the gas. An H atom that splits off an arriving molecule on a metal is assumed not to return. The rate includes the wait for a molecule, so it can't exceed the collisions, and methods that all reach that limit may still differ on the barrier. Tunnelling, other conformers and a weakly bound molecule's free gliding are left out, so the spread isn't the whole error. These are single steps on an ideal face, and not rates of growth.", "celsius": [150, 250, 350], "pressures_Pa": {"precursor": 10, "inhibitor": 100, "co-reactant": 100}}, "surfaces": {"TiN(100)": {"is": "bare TiN(100)", "work_function_eV": {"r²SCAN+rVV10": 2.79}}, "SiO₂": {"is": "amorphous SiO₂ with 4.1 OH per nm²", "note": "This is one patch of 1.5 nm² of one glass, whose sites differ from each other and from other patches'. It has strained small rings, and hollows about 5 Å deep.", "its_form_here": "These are the values of another form of the surface, 0.02 eV below the prepared one in r²SCAN+rVV10, to which it relaxed once a molecule was taken off.", "slab's_band_edges_from_the_vacuum_eV": {"r²SCAN+rVV10": {"highest_filled": -7.92, "lowest_empty": -1.73}, "HSE06-D3(BJ)": {"highest_filled": -8.86, "lowest_empty": -1.55}}}}, "precursor_on_the_clean_surfaces": {"TiN(100)": {"cell": "1.16 nm², 104 atoms before the gas, 3×3 k-points and 540 eV", "whole_molecule": {"held_by": "2 bonds between its C and the face's Ti and 3 bonds between its O and the face's Ti", "shortest_distances_Å": {"its C to the face's Ti": 2.13, "its O to the face's Ti": 2.13}, "its_most_stretched_bond": "C–O, by 8%", "bader_charge_of_the_bound_molecule_e": -1.15, "binding_energy_eV": {"r²SCAN+rVV10": -1.53, "rev-vdW-DF2": -1.04, "optB88-vdW": -1.26, "spread": "0.49 eV (32%)"}, "vibrations": "calculated", "desorption": {"log10_prefactor_per_second_at_250_C": 19.3, "log10_rate_constant_per_second": {"r²SCAN+rVV10": [1.7, 5.1, 7.4], "rev-vdW-DF2": [7.6, 9.9, 11.4], "optB88-vdW": [5.0, 7.8, 9.6], "spread": [5.9, 4.8, 4.0]}}}, "fastest_reaction_by_r²SCAN+rVV10_at_250_C": {"equation": "Ru(tmm)(CO)₃ → Ru(tmm)(CO)₂* + CO*", "doubts": ["Some of these results are doubtful; see the notes after them."], "sort": "scission of its Ru–CO bond", "lengths_at_its_top_Å": {"Ru–C, parting": 2.74}, "bader_charge_of_the_gas's_atoms_at_its_end_e": -1.15, "reaction_energy_eV": {"r²SCAN+rVV10": -1.75, "rev-vdW-DF2": -1.32, "optB88-vdW": -1.57, "spread": "0.43 eV (25%)"}, "vibrations": "calculated", "log10_prefactor_per_second_at_250_C": 13.1, "notes_on_the_results": {"doubts": ["By r²SCAN+rVV10 at 250 °C its product mostly falls back, so its rate rests on the assumed further step, and would be higher if that is quicker, as when its parts move apart on the metal or one of them desorbs.", "Its reaction energy is that of a lower form of the product, to which no way was calculated."]}}, "other_reactions": [{"equation": "Ru(tmm)(CO)₃ → RuC₇H₆O₃*, with new covalent bonds", "r²SCAN+rVV10": {"reaction_energy_eV": -1.32}, "notes_on_the_results": {"doubts": ["At 250 °C its product mostly falls back."]}}, {"equation": "Ru(tmm)(CO)₃ → C₇H₅O₃Ru* + H*, by C–H scission, with the H going to the face's N", "r²SCAN+rVV10": {"reaction_energy_eV": 0.11}, "notes_on_the_results": {"doubts": ["At 250 °C its product mostly falls back."]}}]}, "SiO₂": {"cell": "1.45 nm², 101 atoms before the gas, 1×1 k-points and 540 eV", "whole_molecule": {"held_by": "1 hydrogen bond between its O and the face's H", "shortest_distances_Å": {"its O to the face's H": 2.04}, "bader_charge_of_the_bound_molecule_e": 0.04, "binding_energy_eV": {"r²SCAN+rVV10": -0.86, "rev-vdW-DF2": -0.73, "optB88-vdW": -1.06, "HSE06-D3(BJ)": -0.93, "ωB97M-V": -0.89, "spread": "0.33 eV (38%)"}, "vibrations": "calculated", "desorption": {"log10_prefactor_per_second_at_250_C": 17.6, "log10_rate_constant_per_second": {"r²SCAN+rVV10": [8.8, 10.5, 11.6], "rev-vdW-DF2": [10.3, 11.7, 12.7], "optB88-vdW": [6.3, 8.5, 9.9], "HSE06-D3(BJ)": [7.9, 9.8, 11.0], "ωB97M-V": [8.4, 10.2, 11.4], "spread": [4.0, 3.2, 2.8]}}}, "fastest_reaction_by_r²SCAN+rVV10_at_250_C": {"equation": "O–H* + Ru(tmm)(CO)₃ → O–Ru(CO)₃(tmm·H)*", "doubts": ["Some of these results are doubtful; see the notes after them."], "sort": "addition of the face's O–H to its tmm ligand and its Ru", "lengths_at_its_top_Å": {"O–H, parting": 1.51, "H–C, forming": 1.3, "Ru–O, forming": 3.41}, "bader_charge_of_the_gas's_atoms_at_its_end_e": 0.73, "reaction_energy_eV": {"r²SCAN+rVV10": -1.23, "rev-vdW-DF2": -1.05, "optB88-vdW": -1.39, "HSE06-D3(BJ)": -1.19, "ωB97M-V": -1.33, "spread": "0.34 eV (28%)"}, "vibrations": "calculated", "log10_prefactor_per_second_at_250_C": 12.0, "notes_on_the_results": {"doubts": ["By r²SCAN+rVV10 at 250 °C its product mostly falls back, so its rate rests on the assumed further step, and would be higher if that is quicker.", "Its reaction energy is that of a lower form of the product, to which no way was calculated."]}}, "other_reactions": [{"equation": "Ru(tmm)(CO)₃ → Ru(tmm)(CO)₂* + CO", "doubts": ["Some of these results are doubtful; see the notes after them."], "r²SCAN+rVV10": {"reaction_energy_with_the_by_product_in_the_gas_eV": 0.93}, "notes_on_the_results": {"doubts": ["Its saddle is very loose, or another motion's."]}}]}}, "inhibitor_on_the_clean_surfaces": {"TiN(100)": {"cell": "1.16 nm², 104 atoms before the gas, 3×3 k-points and 540 eV", "whole_molecule": {"held_by": "1 bond between its O and the face's Ti and 1 hydrogen bond between its H and the face's N", "shortest_distances_Å": {"its O to the face's Ti": 2.18, "its H to the face's N": 1.5}, "its_most_stretched_bond": "O–H, by 12%", "bader_charge_of_the_bound_molecule_e": -0.13, "binding_energy_eV": {"r²SCAN+rVV10": -1.17, "rev-vdW-DF2": -1.0, "optB88-vdW": -1.07, "spread": "0.17 eV (15%)"}, "vibrations": "calculated", "desorption": {"log10_prefactor_per_second_at_250_C": 17.1, "log10_rate_constant_per_second": {"r²SCAN+rVV10": [3.4, 6.1, 7.8], "rev-vdW-DF2": [5.4, 7.7, 9.2], "optB88-vdW": [4.7, 7.1, 8.7], "spread": [2.0, 1.6, 1.4]}}}, "fastest_reaction_by_r²SCAN+rVV10_at_250_C": {"equation": "HCOOH → O₂CH* + H*, by O–H scission, with the H going to the face's N", "sort": "scission of its O–H bond at the face's N", "lengths_at_its_top_Å": {"O–H, parting": 1.12, "H–N, forming": 1.43}, "bader_charge_of_the_gas's_atoms_at_its_end_e": -0.42, "reaction_energy_eV": {"r²SCAN+rVV10": -1.89, "rev-vdW-DF2": -1.58, "optB88-vdW": -1.7, "spread": "0.31 eV (16%)"}, "vibrations": "calculated", "log10_prefactor_per_second_at_250_C": 12.7}, "other_reactions": [{"equation": "HCOOH → CHO₂* + H*, by C–H scission, on the face's metal atoms", "doubts": ["Some of these results are doubtful; see the notes after them."], "r²SCAN+rVV10": {"reaction_energy_eV": -0.68}, "notes_on_the_results": {"doubts": ["Its top has no imaginary vibration among the atoms that were moved, so it's very flat, or needs more of the face to move.", "Its reaction energy is that of a lower form of the product, to which no way was calculated."]}}]}, "SiO₂": {"cell": "1.45 nm², 101 atoms before the gas, 1×1 k-points and 540 eV", "whole_molecule": {"held_by": "2 hydrogen bonds between its O and the face's H and 1 hydrogen bond between its H and the face's O", "shortest_distances_Å": {"its O to the face's H": 1.73, "its H to the face's O": 1.77}, "bader_charge_of_the_bound_molecule_e": 0.01, "binding_energy_eV": {"r²SCAN+rVV10": -0.91, "rev-vdW-DF2": -0.85, "optB88-vdW": -0.94, "HSE06-D3(BJ)": -0.9, "ωB97M-V": -0.86, "spread": "0.09 eV (10%)"}, "vibrations": "calculated", "desorption": {"log10_prefactor_per_second_at_250_C": 17.3, "log10_rate_constant_per_second": {"r²SCAN+rVV10": [7.7, 9.5, 10.8], "rev-vdW-DF2": [8.5, 10.2, 11.3], "optB88-vdW": [7.4, 9.3, 10.6], "HSE06-D3(BJ)": [7.8, 9.7, 10.9], "ωB97M-V": [8.3, 10.0, 11.2], "spread": [1.1, 0.9, 0.7]}}}, "fastest_reaction_by_r²SCAN+rVV10_at_250_C": {"equation": "OH* + HCOOH → O₂CH* + H₂O", "doubts": ["Some of these results are doubtful; see the notes after them."], "sort": "condensation of its O–H with the face's O–H group", "lengths_at_its_top_Å": {"O–H, parting": 2.95, "Si–O, parting": 2.04, "H–O, forming": 0.96, "Si–O, forming": 1.71}, "reaction_energy_with_the_by_product_in_the_gas_eV": {"r²SCAN+rVV10": 0.1, "rev-vdW-DF2": 0.12, "optB88-vdW": 0.08, "HSE06-D3(BJ)": 0.09, "ωB97M-V": 0.07, "spread": "0.05 eV (50%)"}, "the_same_with_the_product_settled_to_a_lower_form_which_the_rates_do_not_use_eV": {"r²SCAN+rVV10": -0.04, "rev-vdW-DF2": -0.03, "optB88-vdW": -0.08, "HSE06-D3(BJ)": -0.06, "ωB97M-V": -0.05, "spread": "0.05 eV"}, "desorption_barrier_of_the_by_product_eV": {"r²SCAN+rVV10": 0.57, "rev-vdW-DF2": 0.52, "optB88-vdW": 0.57, "HSE06-D3(BJ)": 0.54, "ωB97M-V": 0.49, "spread": "0.08 eV (14%)"}, "vibrations": "calculated and estimated", "log10_prefactor_per_second_at_250_C": 11.9, "notes_on_the_results": {"doubts": ["A stretch of its way has no located saddle, and a higher one may lie there.", "Its top has no imaginary vibration among the atoms that were moved, so it's very flat, or needs more of the face to move."]}}, "other_reactions": [{"equation": "HCOOH → O₂CH* + H*, by O–H scission, opening one of the face's Si–O bonds", "doubts": ["Some of these results are doubtful; see the notes after them."], "r²SCAN+rVV10": {"reaction_energy_eV": -1.07}, "notes_on_the_results": {"doubts": ["A path with a saddle 0.11 eV lower was passed over, for its poorer product or its other stages.", "Its reaction energy is that of a lower form of the product, to which no way was calculated."]}}]}}, "inhibitor_layers": {"TiN(100)": {"form": "a layer of CHO₂ from HCOOH, held by O–Ti bonds (HCOOH → CHO₂* + ½ H₂)", "doubts": ["Some of these results are doubtful; see the notes after them."], "molecules_in_the_cell": 10, "molecules_per_nm2": 5.6, "height_Å": 3.7, "bonds_to_the_face": {"O–Ti": {"for_each_molecule": 2.0, "mean_Å": 2.06}}, "share_of_the_face_hidden_from_above": 0.81, "widest_opening_from_above_Å": 1.7, "widest_opening_with_one_missing_Å": 2.9, "energy_of_adding_the_first_eV": {"r²SCAN+rVV10": -2.55, "rev-vdW-DF2": -2.24, "optB88-vdW": -2.39, "spread": "0.31 eV (12%)"}, "loss_by_heat": {"equation": "CHO₂* → H* + CO₂", "doubts": ["Some of these results are doubtful; see the notes after them."], "note": "In r²SCAN+rVV10 its top is crossed far faster than this, and the rate is set by the escape of what leaves.", "reaction_energy_with_the_by_product_adsorbed_eV": {"r²SCAN+rVV10": 2.14, "rev-vdW-DF2": 2.05, "optB88-vdW": 2.04, "spread": "0.10 eV (5%)"}, "reaction_energy_with_the_by_product_in_the_gas_eV": {"r²SCAN+rVV10": 2.91, "rev-vdW-DF2": 2.7, "optB88-vdW": 2.79, "spread": "0.21 eV (7%)"}, "vibrations": "calculated", "log10_rate_per_molecule_per_second": {"r²SCAN+rVV10": [-15.4, -9.2, -5.0], "rev-vdW-DF2": [-12.8, -7.1, -3.2], "optB88-vdW": [-13.9, -8.0, -4.0], "spread": [2.6, 2.1, 1.8]}, "notes_on_the_results": {"doubts": ["A stretch of its way has no located saddle, and a higher one may lie there."]}}, "loss_by_H₂": {"equation": "CHO₂* + H₂ → HCOOH + H*", "doubts": ["Some of these results are doubtful; see the notes after them."], "note": "In r²SCAN+rVV10 its top is crossed far faster than this, and the rate is set by the escape of what leaves.", "reaction_energy_with_the_by_product_adsorbed_eV": {"r²SCAN+rVV10": 1.64, "rev-vdW-DF2": 1.64, "optB88-vdW": 1.67, "spread": "0.03 eV (2%)"}, "reaction_energy_with_the_by_product_in_the_gas_eV": {"r²SCAN+rVV10": 2.87, "rev-vdW-DF2": 2.7, "optB88-vdW": 2.84, "spread": "0.17 eV (6%)"}, "vibrations": "calculated", "log10_rate_per_molecule_per_second": {"r²SCAN+rVV10": [-25.9, -19.3, -14.8], "rev-vdW-DF2": [-23.9, -17.7, -13.5], "optB88-vdW": [-25.6, -19.0, -14.6], "spread": [2.0, 1.6, 1.3]}, "notes_on_the_results": {"doubts": ["A stretch of its way has no located saddle, and a higher one may lie there."]}}, "notes_on_the_results": {"doubts": ["The program warned of the cell with 1 molecule (density in vacuum).", "The program warned of the cell with 2 molecules (density in vacuum).", "The program warned of the cell with 3 molecules (density in vacuum).", "The program warned of the cell with 4 molecules (density in vacuum).", "The program warned of the cell with 6 molecules (density in vacuum).", "The program warned of the cell with 7 molecules (density in vacuum).", "The program warned of the cell with 8 molecules (density in vacuum).", "The program warned of the cell with 9 molecules (density in vacuum).", "The program warned of the cell with 10 molecules (density in vacuum).", "The program warned of the cell with 11 molecules (density in vacuum).", "The program warned of the layer with a hole (density in vacuum)."]}}, "SiO₂": {"form": "a layer of CHO₂ from HCOOH, held by O–Si bonds, in place of some of the face's OH (HCOOH + OH* → CHO₂* + H₂O)", "molecules_in_the_cell": 6, "molecules_per_nm2": 4.1, "height_Å": 1.2, "bonds_to_the_face": {"O–Si": {"for_each_molecule": 1.0, "mean_Å": 1.65}}, "share_of_the_face_hidden_from_above": 0.53, "widest_opening_from_above_Å": 4.7, "widest_opening_with_one_missing_Å": 4.8, "energy_of_adding_the_first_eV": {"r²SCAN+rVV10": -0.04, "rev-vdW-DF2": -0.04, "optB88-vdW": -0.08, "HSE06-D3(BJ)": -0.06, "ωB97M-V": -0.05, "spread": "0.04 eV"}, "loss_by_H₂": {"equation": "CHO₂* + H₂ → HCOOH + H*", "doubts": ["Some of these results are doubtful; see the notes after them."], "reaction_energy_with_the_by_product_in_the_gas_eV": {"r²SCAN+rVV10": 0.97, "rev-vdW-DF2": 0.84, "optB88-vdW": 0.99, "HSE06-D3(BJ)": 0.83, "ωB97M-V": 0.93, "spread": "0.16 eV (16%)"}, "vibrations": "calculated", "log10_rate_per_molecule_per_second": {"r²SCAN+rVV10": [-10.0, -7.6, -5.9], "rev-vdW-DF2": [-10.8, -8.2, -6.5], "optB88-vdW": [-11.8, -9.0, -7.1], "HSE06-D3(BJ)": [-11.0, -8.3, -6.6], "ωB97M-V": [-12.4, -9.5, -7.6], "spread": [2.4, 1.9, 1.7]}, "notes_on_the_results": {"doubts": ["The layer is crowded, in that its weakest molecule gains 0.6 eV less than a lone one in r²SCAN+rVV10. Any one molecule's loss can relieve that, so a fast loss may only thin the layer."]}}, "notes_on_the_results": {"doubts": ["At 200 °C, with the inhibitor at 100 Pa and what it gives off at 0.1 Pa, this layer's free energy is about 0.8 eV a cell above that of a layer of 2 molecules, by r²SCAN+rVV10 and a lone molecule's thermal terms. So it would fill only with more of the inhibitor, or less of that gas."]}}}, "precursor_on_a_full_layer": {"SiO₂": {"cell": "1.45 nm², with 113 atoms in the slab and its layer, 1×1 k-points and a cutoff of 540 eV", "not_searched": ["The layer leaves no site for addition of the face's O–H to its tmm ligand and its Ru."], "whole_molecule": {"held_by": "no bond or hydrogen bond, going by distances", "shortest_distances_Å": {"its H to the face's Si": 3.02}, "height_of_its_Ru_above_the_undisturbed_layer's_highest_heavy_atom_Å": 1.3, "bader_charge_of_the_bound_molecule_e": 0.02, "binding_energy_eV": {"r²SCAN+rVV10": -0.54, "rev-vdW-DF2": -0.47, "optB88-vdW": -0.69, "HSE06-D3(BJ)": -0.59, "ωB97M-V": -0.57, "spread": "0.22 eV (41%)"}, "vibrations": "estimated", "desorption": {"log10_rate_constant_per_second": {"r²SCAN+rVV10": [12.5, "at once", "at once"], "rev-vdW-DF2": ["at once", "at once", "at once"], "optB88-vdW": [10.6, 12.0, 12.9], "HSE06-D3(BJ)": [11.9, 13.0, "at once"], "ωB97M-V": [12.1, "at once", "at once"]}}}, "other_reactions": [{"equation": "[CHO₂]* + Ru(tmm)(CO)₃ → [CHO₂]Ru(tmm)(CO)₂* + CO, where the inhibitor's group is in square brackets", "doubts": ["Some of these results are doubtful; see the notes after them."], "r²SCAN+rVV10": {"reaction_energy_with_the_by_product_in_the_gas_eV": 1.24}, "notes_on_the_results": {"doubts": ["Its saddle wasn't followed down to the reactants and the products."]}}]}}, "precursor_on_a_layer_with_one_molecule_missing": {"SiO₂": {"cell": "1.45 nm², with 111 atoms in the slab and its layer, 1×1 k-points and a cutoff of 540 eV", "whole_molecule": {"held_by": "no bond or hydrogen bond, going by distances", "shortest_distances_Å": {"its H to an inhibitor's O": 2.6}, "height_of_its_Ru_above_the_undisturbed_layer's_highest_heavy_atom_Å": 1.2, "bader_charge_of_the_bound_molecule_e": 0.0, "binding_energy_eV": {"r²SCAN+rVV10": -0.6, "rev-vdW-DF2": -0.46, "optB88-vdW": -0.74, "HSE06-D3(BJ)": -0.59, "ωB97M-V": -0.63, "spread": "0.28 eV (47%)"}, "vibrations": "estimated", "desorption": {"log10_prefactor_per_second_at_250_C": 17.6, "log10_rate_constant_per_second": {"r²SCAN+rVV10": [11.8, 12.9, "at once"], "rev-vdW-DF2": ["at once", "at once", "at once"], "optB88-vdW": [10.1, 11.5, 12.5], "HSE06-D3(BJ)": [11.9, 13.0, "at once"], "ωB97M-V": [11.3, 12.5, "at once"]}}}, "fastest_reaction_by_r²SCAN+rVV10_at_250_C": {"equation": "[CHO₂]* + Ru(tmm)(CO)₃ → [CHO₂]Ru(tmm)(CO)₂* + CO, where the inhibitor's group is in square brackets", "doubts": ["Some of these results are doubtful; see the notes after them."], "sort": "an attack at a lone pair of the inhibitor's O", "lengths_at_its_top_Å": {"Ru–C, parting": 2.68, "Ru–O, forming": 2.66}, "reaction_energy_with_the_by_product_in_the_gas_eV": {"r²SCAN+rVV10": 0.84, "rev-vdW-DF2": 0.95, "optB88-vdW": 0.62, "HSE06-D3(BJ)": 0.82, "ωB97M-V": 0.56, "spread": "0.39 eV (46%)"}, "desorption_barrier_of_the_by_product_eV": {"r²SCAN+rVV10": 0.16, "rev-vdW-DF2": 0.14, "HSE06-D3(BJ)": 0.17, "ωB97M-V": 0.15}, "vibrations": "estimated", "log10_prefactor_per_second_at_250_C": 13.3, "notes_on_the_results": {"doubts": ["Its saddle wasn't followed down to the reactants and the products."]}}, "other_reactions": [{"equation": "O–H* + Ru(tmm)(CO)₃ → O–Ru(CO)₃(tmm·H)*", "notes_on_the_results": {"doubts": ["At 250 °C its product mostly falls back."]}}, {"equation": "Ru(tmm)(CO)₃ → Ru(tmm)(CO)₂* + CO", "r²SCAN+rVV10": {"reaction_energy_with_the_by_product_in_the_gas_eV": 1.33}}]}}, "comparison": {"about": "These are calculated steps on ideal slabs, and no forecast of whether or where a film grows, even where the methods agree. A rule that we built on such steps called 22 of 50 published cases of selective deposition rightly (44%), where always saying “no selectivity” gets 25. What follows comes from the same states as the rates above. The precursor's uptake is how often an empty site gains it for at least a second. Where the bound molecule stays that long, every collision is assumed to count, less any that a calculated saddle before that state turns back. Otherwise it's the collisions times the chance of its likeliest reaction that leaves its central atom there. It has a range where a product can fall back or carry that atom off, or where the whole molecule, if it ignored its neighbours, would fill most sites but leaves within a second, as the further step that uses that state up takes a second or no time. Where r²SCAN+rVV10 has a by-product leave within that second, its calculated exit is the further step, and gives no range. By our own criterion the inhibitor stays where a lone molecule takes the layer's form within 100 s at 100 Pa, and then can't return to the gas within a second. A form that loses an H to a metal, or an acidic one to a bare metallic nitride's N or a metal's adsorbed O (whose hop to the metal is assumed), stays instead unless it's over 0.2 eV uphill in free energy, with that H adsorbed or gone as H₂ at 0.1 Pa, and always where we lack the H's energy. The layer is then taken to be complete, unless heat removes one of its molecules, or takes one over the top of a scission on a metal (other than a β hydrogen's), within a second, which may only thin it, and the precursor then has no rate. Nor has it where a form that wouldn't last crosses such a top, or loses one of two fragments other than H, sooner than it returns to the gas. Otherwise, where no form stays the surface is taken to be clean, though a few molecules may still break there, and where only another form does, whose layer wasn't calculated, the precursor has no rate. A layer is full by our own cut-off on what a further molecule gains, and a missing molecule's site is as it was before the inhibitor came. Further bonds, cross-links and reactions of a molecule's leftover ligands are left out, and only a few sorts of loss were searched. A form that has given off a by-product is assumed not to return, though on a hydroxylated oxide it might, by taking a neighbouring OH's proton.", "the_inhibitor's_fate": {"TiN(100)": {"r²SCAN+rVV10": ["stays", "stays", "stays"], "rev-vdW-DF2": ["stays", "stays", "stays"], "optB88-vdW": ["stays", "stays", "stays"]}, "SiO₂": {"note": "These leave out its decomposition, which has no calculated rate.", "r²SCAN+rVV10": ["stays but may not fill its layer", "stays but may not fill its layer", "stays but may not fill its layer"], "rev-vdW-DF2": ["stays but may not fill its layer", "stays but may not fill its layer", "stays but may not fill its layer"], "optB88-vdW": ["stays but may not fill its layer", "stays but may not fill its layer", "stays but may not fill its layer"], "HSE06-D3(BJ)": ["stays but may not fill its layer", "stays but may not fill its layer", "stays but may not fill its layer"], "ωB97M-V": ["stays but may not fill its layer", "stays but may not fill its layer", "stays but may not fill its layer"]}}, "log10_of_the_precursor's_uptake_on_TiN(100)_over_that_on_SiO₂": {"without the inhibitor": {"r²SCAN+rVV10": [7.6, "6.8 to 8.0", "3.2 to 9.5"], "rev-vdW-DF2": ["5.3 to 7.1", "2.6 to 7.3", "0.3 to 8.0"], "optB88-vdW": [4.2, "1.8 to 5.7", "-0.4 to 6.8"], "spread": [5.0, 3.6]}}, "at_250_C": {"the inhibitor": "By r²SCAN+rVV10, on TiN(100) the inhibitor stays, and on SiO₂ it stays but may not fill its layer. On TiN(100) the layer's form lasts only if the H that it loses is carried off. On SiO₂ the full layer's free energy is about 0.7 eV a cell above that of 2 of its 6 molecules, with its by-product at 0.1 Pa, so it may not fill. On SiO₂ no rate is given for the layer's loss by heat.", "without the inhibitor": "By r²SCAN+rVV10, on TiN(100) the precursor is taken up by reacting (Ru(tmm)(CO)₃ → Ru(tmm)(CO)₂* + CO*), at about 10^3 s⁻¹, or at about 10^4 s⁻¹ if the product of another path (Ru(tmm)(CO)₃ → RuC₇H₆O₃*, with new covalent bonds), which can fall back, is used up at once. On SiO₂ the precursor is taken up by reacting (O–H* + Ru(tmm)(CO)₃ → O–Ru(CO)₃(tmm·H)*), at about 10^-4 s⁻¹. Its calculated uptake is at least tenfold faster on TiN(100) by all 3 methods."}}, "run_times": {"about": "Measured hours of all the calculations that this pair draws on, most of which other records share. A card is a GPU.", "programs": ["dft", "dft", "PET-MAD-S 1.6.0", "dft-python", "simple-dftd3 1.7"], "r²SCAN+rVV10": {"core_hours": 1565.74}, "rev-vdW-DF2": {"core_hours": 198.58}, "optB88-vdW": {"core_hours": 210.33}, "HSE06-D3(BJ)": {"core_hours": 60.72, "card_hours": 0.12}, "ωB97M-V": {"core_hours": 187.4, "card_hours": 0.23}, "searches, and other runs": {"core_hours": 755.63, "card_hours": 0.36}}}